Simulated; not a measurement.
{"formula": "Co2NiGa8", "space_group": "Cmmm", "property": "optical response and colour of a metal", "method": {"name": "r²SCAN", "program": "dft", "known_error": "In our tests on 21 metals, its reflectance near 633 nm missed the measured one by 4 percentage points in the median, but by 19 to 28 in copper, TiN and AuAl₂, and in an earlier test by 38 in VN."}, "notes": ["The spectrum is that of independent particles, without local fields or spin–orbit coupling. The free electrons' damping isn't calculated, but taken as 0.1 eV. The transitions between bands are smeared by 0.1 eV, and their lifetimes, which would smooth peaks and dips, are left out.", "A reflectance is a flat surface's at normal incidence, and the colour is that of its mirror reflection in daylight. They and ε are means over polarisations. The film is free-standing and has that mean ε, and the sunlight is AM1.5G. The sphere is far smaller than the wavelength, and a value for a range is a mean over photon energy. The dip is the lowest clear local minimum from 390 to 750 nm, and its place is only rough.", "The lowest plasmon is taken as the first energy at which ε₁ rises through zero with an ε₂ under 2, or under 5 if that zero is sharp. The strongest peak of energy loss can lie far higher. Over 8 eV ε₁ often grazes zero, so the plasmon can be many eV wide, and another zero could have counted. Its energy hasn't been tested against measurement.", "The remaining notes are on the crystal's structure and ground state.", "r²SCAN puts the magnetic metals Cr, Fe and Co too low in energy beside many of their compounds, so one that has been made can seem unstable, most of all where that element is among its competing phases."], "values": {"unscreened_plasma_energy_of_free_electrons_eV": 4.07, "least_unscreened_plasma_energy_over_polarisations_eV": 3.2, "polarisation_of_plasmon_and_onset": "along c", "lowest_plasmon_eV": 14.81, "interband_onset_eV": null, "reflectance_percent": {"450 nm": 49, "550 nm": 45, "633 nm": 49, "650 nm": 50}, "permittivity_at_633_nm": {"ε1": 0.65, "ε2": 15}, "dip_in_reflectance": {"wavelength_nm": 560, "reflectance_percent": 44}, "interband_ε2": {"0.5 eV": 84, "0.75 eV": 62, "1 eV": 38, "1.25 eV": 22, "1.5 eV": 19, "2 eV": 14, "3 eV": 18, "5 eV": 8.9}, "colour_CIELAB": {"L*": 74, "a*": 3, "b*": -4, "C*": 4}, "sunlight_absorbed_by_an_opaque_piece_percent": 41, "daylight_through_a_10_nm_film_percent": 29, "width_of_hyperbolic_range_eV": 0.0, "absorption_of_a_small_sphere_in_water_um2_per_um3": {"400 to 700 nm": 14, "700 to 1350 nm": 6.0}, "mean_interband_ε2_from_800_to_2500_nm": 41}, "structure": {"cell": {"a": 8.021, "b": 10.56, "c": 4.055}, "sites": [["Co", "4i", 0, 0.2475, 0], ["Ni", "2a", 0, 0, 0], ["Ga", "4j", 0, 0.1293, 0.5], ["Ga", "4j", 0, 0.3816, 0.5], ["Ga", "8p", 0.2411, 0.3754, 0]], "relaxed_in": "r²SCAN", "starting_structure": "a calculated one from the Alexandria database"}, "ground_state": {"method": "r²SCAN", "program": "dft", "energy_above_hull_meV_per_atom": 67, "magnetic_order": "none"}, "notes_on_the_results": {"notes": ["The free electrons' plasma energy is 4.07 eV (3.9 along a, 3.2 along b and 5.0 along c). The plasmon is given for light polarised along c, where the crystal conducts best. That polarisation's ε₁ first rises through zero at 1.97 eV, but with an ε₂ of 13 that is too damped to count as a plasmon. The lowest zero that is sharp, or has little loss, is the plasmon at 14.81 eV.", "Up to 8 eV, the mean ε₂ of the transitions between bands has a local peak of 19 at 3.2 eV. For light polarised along c, the ε₂ of the transitions between bands is already over 1 at 0.3 eV, the lowest energy that is looked at, so no onset is given. A clear window, in which it stays under 1 just above the plasmon, is looked for only where the plasmon lies under 5 eV.", "At 633 nm, by axis, ε is −1.6 + 14i along a, 3.7 + 18i along b and −0.15 + 13i along c. Depending on the polarisation, it reflects 50% along a, 49% along b and 47% along c, a contrast of 3 points.", "The absorption of a small sphere of it in water has no strong, clear peak between 0.5 and 5 eV, but rises to 59 μm² per μm³ by 5 eV. The sphere's plasmon needs ε₁ near −3.5 and a small ε₂.", "From 1.23 eV to 2.06 eV, ε₁ is negative for one polarisation and positive for another, and that is the widest of several such stretches. But to count as hyperbolic it has to be larger in size than ε₂ in both, and no such range is 0.05 eV wide. Within that stretch it comes nearest at 1.40 eV, where ε is −15 + 19i along a, 5.0 + 25i along b and −12 + 18i along c."]}, "run_times": {"this_property": ["r²SCAN single point with independent-particle optics (11 atoms, 336 k-points, 168-point k-mesh for the optics, 147 bands, k·p interpolation between the k-points): 2.0 min on 4 vCPUs (Intel Xeon)."]}}